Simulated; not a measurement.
{"formula": "In3Ga7", "space_group": "C2/m", "property": "relaxed structure and formation energy", "method": {"name": "r²SCAN", "program": "dft", "known_error": "On alloys and other crystals with few anions or none in our tests, it missed measured formation enthalpies by 0.05 eV per atom and volumes by 1.5% on average. Its competing phases and elements may have used any of our builds. Put on one zero, their energies agreed within 0.13 meV per atom in nine of ten, but about one magnetic run in fifty ended in another state."}, "notes": ["DFT took every step of the relaxation. No distortion of lower symmetry was looked for, except any that an order of spins or orbitals brings, so the crystal may be unstable against one.", "The hull is built from a list of measured and predicted phases of these elements, in the same method. Most of those were relaxed by a learned potential and then loosely by DFT, which in a few left the potential's cell as it was.", "The states at the Fermi level are averaged over about 0.1 eV.", "A label such as In1 counts that element's sites, in the structure's order.", "The formation energy is relative to tetragonal In and α-Ga.", "Our list of phases has no other structure of this formula, so none was compared."], "caution": "Some of these results are doubtful; see the notes after them.", "structure": {"cell": {"a": 10.789, "b": 4.7, "c": 8.87, "beta": 109.64}, "sites": [["In", "2a", 0, 0, 0], ["In", "4i", 0.2332, 0, 0.8088], ["Ga", "2c", 0, 0, 0.5], ["Ga", "4i", 0.1931, 0, 0.3518], ["Ga", "4i", 0.411, 0, 0.1285], ["Ga", "4i", 0.4181, 0, 0.5915]], "relaxed_in": "r²SCAN", "before_relaxation": {"source": "a calculated one from the Alexandria database", "space_group": "C2/m", "cell": {"a": 12.434, "b": 4.354, "c": 8.909, "beta": 111.61}, "sites": [["In", "2a", 0, 0, 0], ["In", "4i", 0.2335, 0, 0.8224], ["Ga", "2c", 0, 0, 0.5], ["Ga", "4i", 0.2056, 0, 0.3545], ["Ga", "4i", 0.4113, 0, 0.1399], ["Ga", "4i", 0.4117, 0, 0.5977]]}}, "values": {"formation_energy_eV_per_atom": 0.091, "energy_above_hull_meV_per_atom": 91, "cohesive_energy_eV_per_atom": 2.62, "band_gap_eV": 0.0, "states_at_fermi_level_per_eV_per_atom": 0.37, "unenhanced_sommerfeld_coefficient_mJ_per_K2_per_mol_of_atoms": 0.88, "density_g_per_cm3": 6.53, "volume_Å3_per_atom": 21.18, "magnetic_order": "none", "dimensions_of_bonding": 3, "is_polar": false, "nearest_neighbours_Å": {"Ga–Ga": 2.55, "In–Ga": 2.84}, "neighbours": {"In1": "6 Ga (4 at 2.91 and 2 at 3.12 Å) and 2 In at 3.48 Å", "In2": "7 Ga at 2.84 to 3.21 Å and 1 In at 3.48 Å", "Ga1": "6 Ga (4 at 2.73 and 2 at 2.81 Å) and 2 In at 3.03 Å", "Ga2": "4 Ga (1 at 2.63, 2 at 2.76 and 1 at 2.81 Å) and 3 In (2 at 2.99 and 1 at 3.12 Å)", "Ga3": "1 Ga at 2.55 Å and 5 In (1 at 2.84, 2 at 2.91 and 2 at 2.97 Å)", "Ga4": "7 Ga at 2.55 to 2.77 Å and 1 In at 3.21 Å"}, "lowest_mixture_of_other_formulas": [{"formula": "Ga", "share_of_atoms": 0.7}, {"formula": "In", "share_of_atoms": 0.3}], "energy_above_that_mixture_meV_per_atom": 91, "lower_form_from_a_second_start": {"space_group": "C2/m", "cell": {"a": 12.23, "b": 4.464, "c": 8.569, "beta": 112.7}, "sites": [["In", "2a", 0, 0, 0], ["In", "4i", 0.2823, 0, 0.8787], ["Ga", "2c", 0, 0, 0.5], ["Ga", "4i", 0.2062, 0, 0.3594], ["Ga", "4i", 0.3767, 0, 0.2405], ["Ga", "4i", 0.4027, 0, 0.6312]]}}, "notes_on_the_results": {"notes": ["Started from a learned potential's guess instead, DFT relaxes the crystal into another form, with space group C2/m and 21.58 Å³ per atom, which is 6 meV per atom lower, and which the energy above the hull doesn't count.", "Neighbours in that form: In1 has 2 Ga at 3.14 Å and 4 In at 3.32 Å. In2 has 6 Ga at 2.86 to 3.06 Å and 4 In (2 at 3.32 and 2 at 3.35 Å). Ga1 has 10 Ga (4 at 2.95, 4 at 3.10 and 2 at 3.19 Å). Ga2 has 7 Ga (4 at 2.62 to 2.65 and 3 at 3.15 to 3.19 Å) and 3 In (2 at 3.06 and 1 at 3.14 Å). Ga3 has 4 Ga (1 at 2.49, 1 at 2.65 and 2 at 3.10 Å) and 3 In (1 at 2.86 and 2 at 2.88 Å). Ga4 has 6 Ga (1 at 2.49, 3 at 2.62 and 2 at 2.95 Å) and 1 In at 3.01 Å.", "The other values and the later notes are of the crystal, and not of that form.", "No moments survive from a start with parallel spins."]}, "run_times": {"relaxation_and_ground_state": ["The learned potential PET-MAD, first guess at the structure, which DFT may not use (10 atoms): 21 s on 4 vCPUs (AMD EPYC).", "r²SCAN single point, 4 runs (10 atoms): from 10 s (180 k-points, light settings) to 13 s (48 k-points, spin-polarised) on 4 vCPUs (AMD EPYC), summing to 47 s.", "r²SCAN single point, 3 runs (10 atoms): from 8 s (180 k-points, spin-polarised, light settings) to 17 s (480 k-points) on 16 vCPUs, summing to 33 s.", "r²SCAN relaxation, 8 runs (10 atoms): from 5 s (81 k-points, 2 steps) to 33 s (200 k-points, 13 steps) on 16 vCPUs (AMD EPYC), summing to 2.8 min.", "r²SCAN single point with band energies (10 atoms, 240 k-points, bands at 264 k-points): 16 s on 16 vCPUs (AMD EPYC).", "Together these used 63 vCPU-minutes."]}}